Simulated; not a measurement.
{"material": "amorphous Al₂O₃", "defect": "Zr in place of Al", "method": "These results are calculated by density functional theory, in the hybrid HSE06 unless a key names another functional. The film is modelled by 6 periodic cells, with no surface, which were chosen from 8 for a low energy and a wide gap. First the learned potential PET-MAD-S 1.6 quenched them from the melt at about 60 K/ps, with springs to keep hot anions from pairing. r²SCAN then aged each by keeping whichever of over 100 local disturbances lowered it, and r²SCAN+rVV10 relaxed it to zero stress. Plain r²SCAN then relaxed its atoms once more. Each site is a random Al atom of a cell. The film only relaxes about the defect, and isn't melted or annealed with it, so an impurity that was there during growth may be bonded otherwise. Our plane-wave PAW DFT code relaxed each charge at fixed volume and spin, first in r²SCAN (500 eV) from distorted starts and from the neighbouring charges' structures, and then in HSE06 (450 eV) from the best of those, at the k-point (¼, ¼, ¼), with Γ too for the band edges. Spin–orbit coupling and zero-point motion are left out. Charged cells have Kumagai and Oba's correction, and vertical levels that of Gake et al., both in our own code, with the film's dielectric constants from perturbation theory in r²SCAN, at Γ in one to three of its cells.", "known_error": "In our tests, mostly on vacancies, H and main-group guests in oxides and nitrides, a site's thermodynamic level in HSE06 moved by 0.05 eV in VASP at the same structures (root mean square), by 0.2 in a cell four times as large, and by 0.2 with 60% more starts, which moved a mean of six sites by 0.1. Most hardly moved, and a few by 1 eV or more. Those starts moved HSE06's vertical levels by 0.4 eV, and formation energies in both HSE06 and r²SCAN by 0.2, apart from two sites in Si₃N₄. Where we compared them, HSE06's gaps of such cells lay from about 1.5 eV under measured ones (SiO₂ and AlN) to about 1 over (Nb₂O₅), so whether a level near an edge is in a real film's gap isn't settled.", "check_against_measurements": "In HSE06, eleven vertical levels in amorphous oxides were 0.9 eV from measured absorption, photoemission and detrapping energies (root mean square), which misses our bar of 0.6, though an absorption also has the attraction that these leave out. The error in a change was 1.2 eV, against 2.1 for predicting none. HSE06's thermodynamic levels in two silicate glasses failed against redox potentials in melts: under 80% of pairs were in order, and changes were worse than predicting none. A melt compensates each charge and these cells don't, and the errors follow the defect's charge, by about 1 eV for each unit.", "definitions": "A level is the Fermi level at which two relaxed charges are equal in energy, whatever barrier lies between them. A vertical level keeps the atoms of its first charge, and has no attraction between electron and hole. Each method's edges are its own highest filled and lowest empty levels of the same cell with nothing added. They can be tail states, and they and the film's own traps can lie on the miscoordinated atoms that a fast quench leaves. U is the level at which a charge gains an electron less that at which it loses one. It is given only at sites where every carrier is on or beside the defect, and the spin on the Zr changes in both steps with no bond between anions made or broken, so its mean needn't be the difference of the mean levels. A carrier counts as spread if under about half of it lies in a sphere of 15 atoms' volume. So small a cell can't hold a shallow, hydrogen-like state. A state with no unpaired electron is spin-restricted. Each method has its own state of each charge, which is the lowest that it found, except that one with a spread carrier has to be 0.7 eV lower to count, and one with a carrier trapped elsewhere 0.5 eV. Charges that weren't tried can be lower, as the film itself can trap further carriers. A bond is any contact within 0.45 Å of the covalent radii's sum that no third atom bridges at over 80°. Formation energies have the Fermi level at the method's own valence edge, and exchange atoms with ω-Zr and fcc Al. They leave out what the glass itself gained, where undoing the defect shows a gain. If the Zr held all the change, its formal valence would be the charge plus 3. An atom's spin or share is that in its Voronoi cell.", "charges_tried": ["+1", "0", "−1"], "site": "4 of 6", "place_angstrom": [1.79, 2.8, 6.66], "bonds_of_the_Al_that_was_there_in_r2scan": "O at 1.82, O at 1.86, O at 1.86, O at 1.86, O at 2.15 Å", "the_host_cells_atoms_by_number_of_bonds_in_r2scan": {"Al": {"4": 21, "5": 19, "6": 4}, "O": {"2": 3, "3": 55, "4": 8}}, "structure_before_relaxing_made_from_the_r2scan_host": {"lattice_angstrom": [[10.424, -0.027, -0.093], [-0.027, 10.313, 0.183], [-0.093, 0.183, 10.787]], "positions_angstrom": {"Al1": [9.85, 7.89, 7.23], "Al2": [8.38, 10.27, 3.46], "Al3": [8.18, 6.14, 5.24], "Al4": [0.93, 5.05, 7.98], "Al5": [5.69, 5.9, 3.45], "Al6": [2.08, 7.62, 9.2], "Al7": [0.08, 8.21, 1.06], "Al8": [9.79, 3.28, 1.02], "Al9": [8.71, 2.98, 4.95], "Al10": [10.12, 2.55, 9.22], "Al11": [8.47, 6.77, 2.45], "Al12": [10.08, 0.54, 0.66], "Al13": [3.24, 4.98, 10.33], "Al14": [7.33, 9.26, 1.21], "Al15": [2.07, 2.69, 1.3], "Al16": [3.7, 8.1, 3.71], "Al17": [0.57, 10.31, 8.27], "Al18": [4.55, 8.71, 7.82], "Al19": [1.11, 3.77, 4.0], "Al20": [7.0, 4.53, 1.14], "Al21": [7.27, 2.22, 7.83], "Al22": [0.56, 6.94, 4.16], "Al23": [3.09, 0.66, 7.78], "Al24": [1.94, 8.87, 6.0], "Al25": [5.42, 0.74, 9.89], "Al26": [2.8, 9.81, 0.2], "Al27": [8.32, 0.25, 6.35], "Al28": [4.83, 7.76, 10.85], "Al29": [5.78, 5.76, 9.36], "Al30": [1.36, 9.85, 2.83], "Al31": [8.49, 5.01, 8.98], "Al32": [4.83, 2.98, 2.82], "Al33": [5.96, 4.3, 5.68], "Al34": [7.58, 2.14, 2.01], "Al35": [8.29, 9.9, 9.42], "Al36": [4.92, 10.07, 2.38], "Al37": [0.58, 5.84, 0.12], "Al38": [6.44, 8.54, 5.09], "Al39": [7.16, 7.53, 7.83], "Al40": [3.32, 6.19, 6.44], "Al41": [2.79, 5.4, 2.52], "Al42": [4.75, 3.17, 8.2], "Al43": [2.83, 1.24, 3.98], "O44": [5.56, 4.17, 3.92], "O45": [1.97, 10.01, 4.57], "O46": [4.52, 1.31, 3.33], "O47": [7.72, 4.46, 5.35], "O48": [6.88, 5.97, 2.14], "O49": [10.33, 3.52, 5.09], "O50": [4.58, 10.24, 8.76], "O51": [5.96, 8.41, 6.79], "O52": [3.22, 9.2, 2.4], "O53": [8.24, 1.85, 3.64], "O54": [3.39, 2.39, 7.51], "O55": [9.81, 0.73, 9.14], "O56": [4.82, 5.53, 5.99], "O57": [9.09, 9.28, 0.43], "O58": [5.7, 8.5, 1.32], "O59": [8.51, 8.28, 8.72], "O60": [3.24, 8.37, 10.4], "O61": [0.69, 3.5, 2.28], "O62": [7.19, 5.14, 10.3], "O63": [3.4, 7.29, 7.88], "O64": [0.7, 7.7, 10.39], "O65": [2.95, 3.34, 10.73], "O66": [8.33, 1.98, 6.3], "O67": [3.35, 9.64, 6.79], "O68": [8.52, 3.22, 8.68], "O69": [0.81, 8.07, 2.81], "O70": [9.85, 5.92, 7.98], "O71": [3.28, 3.71, 2.51], "O72": [7.43, 0.41, 7.87], "O73": [9.67, 6.57, 1.18], "O74": [8.33, 7.39, 6.39], "O75": [7.07, 5.76, 8.03], "O76": [0.75, 3.31, 8.11], "O77": [4.43, 4.73, 8.86], "O78": [4.77, 5.8, 0.14], "O79": [2.07, 4.93, 6.65], "O80": [6.86, 10.19, 10.44], "O81": [9.73, 9.74, 6.96], "O82": [2.08, 0.24, 9.22], "O83": [9.32, 6.28, 3.92], "O84": [8.41, 3.87, 1.92], "O85": [2.13, 5.55, 0.95], "O86": [8.74, 1.76, 0.73], "O87": [8.11, 8.49, 2.66], "O88": [1.13, 9.77, 0.95], "O89": [5.97, 3.09, 6.9], "O90": [7.7, 9.79, 5.05], "O91": [1.84, 5.76, 9.33], "O92": [1.09, 8.53, 7.98], "O93": [2.3, 2.68, 4.87], "O94": [6.9, 0.36, 2.12], "O95": [0.58, 2.12, 0.19], "O96": [2.08, 1.26, 2.37], "O97": [9.89, 4.59, 10.34], "O98": [0.5, 7.74, 5.73], "O99": [5.18, 9.02, 3.98], "O100": [2.96, 7.53, 5.2], "O101": [1.43, 1.04, 6.93], "O102": [5.89, 2.27, 9.2], "O103": [5.72, 7.63, 9.23], "O104": [1.58, 5.5, 3.81], "O105": [10.02, 0.15, 2.51], "O106": [4.37, 0.39, 0.47], "O107": [6.69, 6.85, 4.54], "O108": [6.06, 3.04, 1.57], "O109": [4.11, 6.49, 2.99], "Zr110": [1.79, 2.8, 6.66]}}, "gap_in_hse06_ev": 5.44, "gap_in_r2scan_ev": 4.34, "levels": [{"charges": "+1/0", "above_valence_edge_in_hse06_ev": 4.78, "below_conduction_edge_in_hse06_ev": 0.66, "above_valence_edge_in_r2scan_ev": 3.94}, {"charges": "0/−1", "above_valence_edge_in_hse06_ev": 4.88, "below_conduction_edge_in_hse06_ev": 0.55, "above_valence_edge_in_r2scan_ev": 3.97}], "vertical_levels": [{"from_charge": "+1", "to_charge": "0", "above_valence_edge_in_hse06_ev": 5.85, "below_conduction_edge_in_hse06_ev": -0.42, "notes_on_hse06": ["Here it lies within the conduction band."]}, {"from_charge": "0", "to_charge": "+1", "above_valence_edge_in_hse06_ev": 3.29, "below_conduction_edge_in_hse06_ev": 2.15}, {"from_charge": "−1", "to_charge": "0", "above_valence_edge_in_hse06_ev": 2.76, "below_conduction_edge_in_hse06_ev": 2.68}], "u_by_charge_in_hse06_ev": {"0": 0.1}, "states_in_hse06": [{"charge": "+1", "unpaired_electrons": 0, "lowest_of_the_charges_tried_at_fermi_levels": "below 4.78 eV", "formation_energy_in_r2scan_ev": -3.08, "correction_included_in_hse06_ev": 0.46, "bonds_of_the_added_Zr": "O at 1.95, O at 2.04, O at 2.05, O at 2.08, O at 2.21, O at 2.27 Å", "unpaired_electrons_tried_in_either_method": [0], "starts": {"HSE06": 1, "r²SCAN": 7}, "largest_force_ev_per_angstrom": 0.028, "relaxed_positions_of_atoms_that_moved_over_0.15_angstrom": {"Al19": [1.11, 3.77, 3.84], "Al43": [2.89, 1.21, 3.81], "O49": [10.41, 3.4, 5.03], "O76": [0.63, 3.4, 8.21], "O93": [2.36, 2.68, 4.63], "Zr110": [1.66, 2.85, 6.54]}}, {"charge": "0", "unpaired_electrons": 1, "carriers": "on or beside the defect", "lowest_of_the_charges_tried_at_fermi_levels": "above 4.78 eV and below 4.88 eV", "formation_energy_in_r2scan_ev": 0.86, "bonds_of_the_added_Zr": "O at 2.06, O at 2.06, O at 2.14, O at 2.16, O at 2.38, O at 2.39 Å", "atoms_with_most_spin": [{"atom": "Zr110", "spin": 0.72}], "unpaired_electrons_tried_in_either_method": [1], "starts": {"HSE06": 1, "r²SCAN": 11}, "largest_force_ev_per_angstrom": 0.009, "relaxed_positions_of_atoms_that_moved_over_0.15_angstrom": {"Al19": [1.05, 3.83, 3.86], "Al22": [0.66, 7.02, 4.25], "Al23": [3.14, 0.49, 7.82], "Al24": [1.92, 9.1, 5.99], "Al43": [2.88, 1.28, 3.76], "O54": [3.41, 2.21, 7.58], "O76": [0.66, 3.37, 8.24], "O79": [1.9, 5.13, 6.64], "O92": [1.02, 8.46, 8.11], "O93": [2.3, 2.71, 4.56], "O96": [2.12, 1.25, 2.2], "O98": [0.47, 7.94, 5.74], "O100": [2.83, 7.58, 5.13], "O101": [1.52, 0.64, 6.86], "Zr110": [1.64, 2.77, 6.52]}}, {"charge": "−1", "unpaired_electrons": 0, "carriers": "on or beside the defect", "lowest_of_the_charges_tried_at_fermi_levels": "above 4.88 eV", "formation_energy_in_r2scan_ev": 4.83, "correction_included_in_hse06_ev": -0.09, "bonds_of_the_added_Zr": "O at 2.03, O at 2.11, O at 2.12, O at 2.20, O at 2.28, O at 2.65 Å", "other_minima": [{"uncorrected_energy_over_this_in_hse06_ev": 0.18, "unpaired_electrons": 0}, {"uncorrected_energy_over_this_in_hse06_ev": 0.6, "unpaired_electrons": 2, "carriers": "some trapped elsewhere in the film"}], "unpaired_electrons_tried_in_either_method": [0, 2], "starts": {"HSE06": 3, "r²SCAN": 15}, "largest_force_ev_per_angstrom": 0.043, "relaxed_positions_of_atoms_that_moved_over_0.15_angstrom": {"Al4": [0.96, 5.3, 8.01], "Al10": [10.2, 2.34, 8.95], "Al12": [10.04, 0.51, 0.51], "Al22": [0.69, 7.01, 4.28], "Al23": [3.19, 0.47, 7.75], "Al24": [1.97, 9.12, 5.97], "Al43": [2.88, 1.28, 3.78], "O45": [2.13, 10.03, 4.4], "O49": [10.32, 3.37, 5.08], "O52": [3.27, 9.21, 2.25], "O54": [3.3, 2.25, 7.55], "O55": [9.75, 0.54, 9.39], "O57": [9.04, 9.17, 0.54], "O66": [8.16, 2.0, 6.27], "O67": [3.58, 9.54, 6.71], "O76": [0.78, 3.64, 8.34], "O79": [1.94, 5.18, 6.59], "O92": [1.0, 8.56, 8.13], "O93": [2.23, 2.61, 4.68], "O96": [2.12, 1.25, 2.19], "O97": [9.82, 4.73, 10.41], "O98": [0.5, 7.97, 5.76], "O100": [2.82, 7.56, 5.09], "O101": [1.63, 0.5, 6.64], "Zr110": [1.39, 2.6, 6.7]}}]}